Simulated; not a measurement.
{"formula": "Pd5S2", "space_group": "C2/c", "property": "relaxed structure and formation energy", "method": {"name": "r²SCAN", "program": "dft", "known_error": "On compounds other than oxides and halides in our tests, it missed measured formation enthalpies by 0.06 eV per atom and volumes by 1.6% on average. Its competing phases and elements may have used any of our builds. Put on one zero, their energies agreed within 0.13 meV per atom in nine of ten, but about one magnetic run in fifty ended in another state."}, "notes": ["A learned potential took the relaxation's first steps, and DFT finished it. No distortion of lower symmetry was looked for, except any that an order of spins or orbitals brings, so the crystal may be unstable against one.", "The hull is built from a list of measured and predicted phases of these elements, in the same method. Most of those were relaxed by a learned potential and then loosely by DFT, which in a few left the potential's cell as it was.", "In our tests the cohesive energies of 22 transition metals missed by 0.4 eV per atom on average, and a compound carries its elements' errors in proportion.", "The states at the Fermi level are averaged over about 0.1 eV.", "A label such as Pd1 counts that element's sites, in the structure's order.", "Our list of phases has no other structure of this formula, so none was compared."], "structure": {"cell": {"a": 13.492, "b": 5.828, "c": 5.487, "beta": 98.43}, "sites": [["Pd", "4e", 0, 0.137, 0.25], ["Pd", "8f", 0.0995, 0.4424, 0.9295], ["Pd", "8f", 0.2196, 0.1331, 0.2648], ["S", "8f", 0.1183, 0.1838, 0.6163]], "relaxed_in": "r²SCAN", "before_relaxation": {"source": "a calculated one from the Alexandria database", "space_group": "C2/c", "cell": {"a": 13.665, "b": 5.827, "c": 5.497, "beta": 97.54}, "sites": [["Pd", "4e", 0, 0.1321, 0.25], ["Pd", "8f", 0.0987, 0.445, 0.9308], ["Pd", "8f", 0.2198, 0.1381, 0.2633], ["S", "8f", 0.1182, 0.1805, 0.6181]]}}, "values": {"formation_energy_eV_per_atom": -0.241, "energy_above_hull_meV_per_atom": 59, "cohesive_energy_eV_per_atom": 4.01, "band_gap_eV": 0.0, "states_at_fermi_level_per_eV_per_atom": 0.54, "unenhanced_sommerfeld_coefficient_mJ_per_K2_per_mol_of_atoms": 1.28, "density_g_per_cm3": 9.28, "volume_Å3_per_atom": 15.24, "magnetic_order": "none", "dimensions_of_bonding": 3, "is_polar": false, "nearest_neighbours_Å": {"Pd–S": 2.33}, "neighbours": {"Pd1": "4 S (2 at 2.39 and 2 at 2.63 Å) and 6 Pd (2 at 2.90, 2 at 2.95 and 2 at 2.96 Å)", "Pd2": "2 S at 2.33 and 2.41 Å (152° apart) and 8 Pd at 2.82 to 2.98 Å", "Pd3": "3 S (1 at 2.37, 1 at 2.44 and 1 at 2.54 Å) and 7 Pd at 2.84 to 3.04 Å", "S": "7 Pd at 2.33 to 2.63 Å"}, "lowest_mixture_of_other_formulas": [{"formula": "Pd16S7", "space_group": "I-43m", "share_of_atoms": 0.657, "formation_energy_eV_per_atom": -0.315, "structure_is_from": "the Materials Project"}, {"formula": "Pd3S", "space_group": "Cmcm", "share_of_atoms": 0.343, "formation_energy_eV_per_atom": -0.27, "structure_is_from": "the Materials Project"}], "energy_above_that_mixture_meV_per_atom": 59}, "notes_on_the_results": {"notes": ["Through its 4 S, Pd1 shares edges with 4 Pd, and corners with 16 Pd (Pd–S–Pd 74 to 143°). Through its 2 S, Pd2 shares corners with 12 Pd (Pd–S–Pd 73 to 151°). Through its 3 S, Pd3 shares edges with 2 Pd, and corners with 14 Pd (Pd–S–Pd 73 to 151°).", "The formation energy is relative to fcc Pd (ferromagnetic in r²SCAN, unlike the real metal; the moments lower that metal by about 10 meV per Pd atom) and orthorhombic S₈.", "The relaxed crystal is itself among the listed phases, one from Alexandria.", "No lower state came from starting with parallel spins."]}, "run_times": {"relaxation_and_ground_state": ["The learned potential PET-MAD, first guess at the structure, which DFT may not use (14 atoms): 20 s on 4 vCPUs (AMD EPYC).", "r²SCAN single point, 2 runs (14 atoms): 11 s (48 k-points, spin-polarised) and 26 s (160 k-points, light settings) on 4 vCPUs.", "r²SCAN single point, 3 runs (14 atoms): from 11 s (160 k-points, spin-polarised, light settings) to 19 s (420 k-points) on 16 vCPUs, summing to 44 s.", "r²SCAN relaxation (14 atoms, 192 k-points, 5 steps): 4 s on one H100 GPU.", "r²SCAN single point with band energies (14 atoms, 216 k-points, bands at 268 k-points): 40 s on 4 vCPUs (Intel Xeon 6975P-C).", "Together these used 18 vCPU-minutes and 4 s of an H100."]}}